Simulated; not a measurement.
{"formula": "AgAu2Zn3", "space_group": "Cmmm", "property": "relaxed structure and formation energy", "method": {"name": "r²SCAN", "program": "dft", "known_error": "On alloys and other crystals with few anions or none in our tests, it missed measured formation enthalpies by 0.05 eV per atom and volumes by 1.5% on average. Its competing phases and elements may have used any of our builds. Put on one zero, their energies agreed within 0.13 meV per atom in nine of ten, but about one magnetic run in fifty ended in another state."}, "notes": ["A learned potential took the relaxation's first steps, and DFT finished it. No distortion of lower symmetry was looked for, except any that an order of spins or orbitals brings, so the crystal may be unstable against one.", "The values with spin–orbit coupling rest on a further run, with no atom moved. All the others leave it out.", "The hull is built from a list of measured and predicted phases of these elements, in the same method. Most of those were relaxed by a learned potential and then loosely by DFT, which in a few left the potential's cell as it was.", "In our tests the cohesive energies of 22 transition metals missed by 0.4 eV per atom on average, and a compound carries its elements' errors in proportion.", "The states at the Fermi level are averaged over about 0.1 eV.", "A label such as Zn1 counts that element's sites, in the structure's order.", "The formation energy is relative to fcc Ag, fcc Au and hcp Zn.", "Our list of phases has no other structure of this formula, so none was compared."], "values": {"formation_energy_eV_per_atom": -0.172, "energy_above_hull_meV_per_atom": 11, "cohesive_energy_eV_per_atom": 2.53, "band_gap_eV": 0.0, "states_at_fermi_level_per_eV_per_atom": 0.22, "unenhanced_sommerfeld_coefficient_mJ_per_K2_per_mol_of_atoms": 0.51, "density_g_per_cm3": 12.39, "volume_Å3_per_atom": 15.59, "magnetic_order": "none", "formation_energy_with_spin_orbit_eV_per_atom": -0.178, "band_gap_with_spin_orbit_eV": 0.0, "states_at_fermi_level_with_spin_orbit_per_eV_per_atom": 0.22, "dimensions_of_bonding": 3, "is_polar": false, "nearest_neighbours_Å": {"Au–Zn": 2.67, "Ag–Zn": 2.73}, "neighbours": {"Ag": "8 Zn (4 at 2.73 and 4 at 2.78 Å) and 4 Au at 3.04 Å", "Au": "8 Zn (2 at 2.67, 4 at 2.73 and 2 at 2.74 Å) and 2 Ag at 3.04 Å", "Zn1": "4 Au at 2.67 Å, 4 Ag at 2.73 Å and 4 Zn at 3.14 Å", "Zn2": "6 Au (4 at 2.73 and 2 at 2.74 Å), 2 Ag at 2.78 Å and 4 Zn (2 at 3.01 and 2 at 3.14 Å)"}, "shortest_distances_of_other_pairs_Å": {"Au–Au": 3.2, "Ag–Ag": 3.25}, "lowest_mixture_of_other_formulas": [{"formula": "AgAuZn", "space_group": "P6_3/mmc", "share_of_atoms": 0.5, "formation_energy_eV_per_atom": -0.169, "structure_is_by_analogy": true}, {"formula": "Au2Zn3", "space_group": "Cmcm", "share_of_atoms": 0.278, "formation_energy_eV_per_atom": -0.211, "structure_is_from": "Alexandria"}, {"formula": "AuZn3", "space_group": "Pm-3n", "share_of_atoms": 0.222, "formation_energy_eV_per_atom": -0.18, "structure_is_from": "the Materials Project"}], "energy_above_that_mixture_meV_per_atom": 11}, "structure": {"cell": {"a": 4.375, "b": 13.149, "c": 3.253}, "sites": [["Ag", "2a", 0, 0, 0], ["Au", "4i", 0, 0.339, 0], ["Zn", "2c", 0.5, 0, 0.5], ["Zn", "4j", 0, 0.1716, 0.5]], "relaxed_in": "r²SCAN", "before_relaxation": {"source": "a calculated one from the Alexandria database", "space_group": "Cmmm", "cell": {"a": 4.46, "b": 13.555, "c": 3.215}, "sites": [["Ag", "2a", 0, 0, 0], ["Au", "4i", 0, 0.3393, 0], ["Zn", "2c", 0.5, 0, 0.5], ["Zn", "4j", 0, 0.1718, 0.5]]}}, "notes_on_the_results": {"notes": ["The relaxed crystal is itself among the listed phases, one from Alexandria.", "No lower state came from starting with parallel spins."]}, "run_times": {"relaxation_and_ground_state": ["The learned potential PET-MAD, first guess at the structure, which DFT may not use (6 atoms): 17 s on 4 vCPUs (Intel Xeon).", "r²SCAN single point, 5 runs (6 atoms): from 5 s (96 k-points, spin-polarised) to 15 s (972 k-points) on 4 vCPUs (AMD EPYC), summing to 48 s.", "r²SCAN relaxation, 5 runs (6 atoms): from 22 s (378 k-points, 8 steps) to 43 s (384 k-points, 16 steps) on 4 vCPUs (AMD EPYC), summing to 2.7 min.", "r²SCAN relaxation (6 atoms, 972 k-points, 12 steps): 22 s on 16 vCPUs (AMD EPYC).", "r²SCAN single point with band energies (6 atoms, 432 k-points, bands at 382 k-points): 8 s on 16 vCPUs (AMD EPYC).", "r²SCAN single point with density of states (6 atoms, 256 k-points, 2,048-point k-mesh for the density of states): 17 s on 4 vCPUs (AMD EPYC).", "r²SCAN+SOC single point with density of states (6 atoms, 256 k-points, 2,048-point k-mesh for the density of states): 22 s on 16 vCPUs (AMD EPYC).", "Together these used 30 vCPU-minutes."]}}